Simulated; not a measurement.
{"formula": "ReOF4", "space_group": "C2/c", "property": "effective masses", "method": {"name": "r²SCAN+rVV10 without spin–orbit coupling or phonons, as the bare bands' conductivity masses, averaged over each edge's carriers at 300 K", "program": "The DFT code and BoltzTraP2 26.3.1"}, "notes": ["A carrier's mass is the harmonic mean over directions.", "The distance to the next band is the least at one k-point, among the states within 0.1 eV of the edge.", "Spin–orbit coupling on its heavy atoms can change the masses markedly.", "The moments are held in their order, which a real crystal may have lost at 300 K. Another order, even of nearly the same energy, can halve or double a heavy mass.", "Values are capped at 50 mₑ. A heavier mass is only rough, and the interpolation's noise can make it far too light.", "Coordinates of k are in the reciprocal axes of the conventional cell.", "The remaining notes are on the crystal's structure and ground state.", "Without a U, the gap in r²SCAN+rVV10 of a compound with moments on an open d shell can be several times too narrow.", "With spin–orbit coupling a gap in r²SCAN+rVV10 is usually too narrow, so it needn't be nearer the real one than the gap without.", "The magnetic orders were compared without spin–orbit coupling, which is strong on Re, and can change which is lowest.", "r²SCAN+rVV10 can choose the wrong magnetic order, or give one to a crystal that really has none."], "caution": "Some of these results are doubtful; see the notes after them.", "values": {"electron_mass_mₑ": 9.1, "electron_masses_by_direction_mₑ": {"along b": 3.0, "at 9° from the normal to the ab plane": "over 50", "at 9° from a": "over 50"}, "electron_density_of_states_mass_mₑ": 12, "effective_density_of_conduction_states_at_300_K_per_cm3": 1.1e+21, "conduction_bottom_at": "zone-boundary point k = (0, 0, 0.5)", "distance_to_the_next_conduction_band_of_its_spin_eV": 0.0, "hole_mass_mₑ": "over 50", "hole_masses_by_direction_mₑ": {"along b": "over 50", "along a": "over 50", "normal to the ab plane": "over 50"}, "hole_density_of_states_mass_mₑ": 24, "effective_density_of_valence_states_at_300_K_per_cm3": 2.9e+21, "valence_top_at": "Γ", "distance_to_the_next_valence_band_of_its_spin_eV": 0.01}, "structure": {"cell": {"a": 18.203, "b": 5.491, "c": 14.286, "beta": 113.59}, "sites": [["Re", "8f", 0.1102, 0.0867, 0.181], ["Re", "8f", 0.136, 0.4126, 0.8921], ["O", "8f", 0.1309, 0.1284, 0.6152], ["O", "8f", 0.1772, 0.375, 0.4782], ["F", "8f", 0.0015, 0.1453, 0.1084], ["F", "8f", 0.0373, 0.3544, 0.8973], ["F", "8f", 0.0794, 0.3862, 0.2739], ["F", "8f", 0.0794, 0.1123, 0.7715], ["F", "8f", 0.1306, 0.3662, 0.1231], ["F", "8f", 0.1724, 0.1302, 0.9676], ["F", "8f", 0.2096, 0.3591, 0.834], ["F", "8f", 0.2051, 0.1409, 0.2941]], "relaxed_in": "r²SCAN+rVV10", "starting_structure": "a measured one from the Crystallography Open Database"}, "ground_state": {"method": "r²SCAN+rVV10", "program": "dft", "energy_above_hull_meV_per_atom": 0, "magnetic_order": "antiferromagnetic", "kind_of_order_is_decided_in_this_method": false}, "notes_on_the_results": {"notes": ["Electrons, whose edge lies at the zone-boundary point k = (0, 0, 0.5): 3.05 mₑ along b, 1000 at 9° from the normal to the ab plane and over 3900 at 9° from a, with a harmonic mean of 9.11. Their density-of-states mass, with all bands and valleys, is 12.3 mₑ. At the edge's own wavevector, the next band of its spin lies 0.01 eV higher. Among the states within 0.1 eV of the edge, that vertical distance falls to zero.", "The valence band comes within 0.02 eV of its top at the zone-boundary point k = (0, 0, 0.5) too.", "Holes, whose edge lies at Γ: 89 mₑ along b, 360 along a and over 100000 normal to the ab plane, with a harmonic mean of 210. Their band comes within 0.02 eV of that edge at the zone-boundary point k = (0, 0, 0.5), where the gap counts as direct. Their density-of-states mass, with all bands and valleys, is 23.9 mₑ. At the edge's own wavevector, the next band of its spin lies 0.02 eV lower. Among the states within 0.1 eV of the edge, that vertical distance falls to about 0.01 eV.", "The gap of these bands, 1.57 eV, is well under HSE06's, 3.07, so their edges may be other states than the real ones, or have other shapes.", "The remaining notes are on the crystal's structure and ground state.", "Its volume ends 8% smaller than in the measured structure from which it began. The calculation leaves out thermal and zero-point expansion.", "The magnetic order is undecided, since the lowest states are too close to rank with confidence.", "The ground state's band edges weren't searched for again with spin–orbit coupling, so its gap with that may be too wide."], "on_the_method": {"known_error": "We have no test on magnets or on bands as narrow as its electrons' and holes', whose masses depend strongly on the functional, and whose real carriers often hop as small polarons."}}, "run_times": {"this_property": ["r²SCAN+rVV10 single point with band energies, 5 runs (48 atoms, 54 k-points, spin-polarised): from 68 s (bands at 2 k-points) to 11 min (bands at 320 k-points) on 16 vCPUs (AMD EPYC), summing to 25 min.", "BoltzTraP2, band interpolation and Boltzmann transport (48 atoms, 28 bands, 78 irreducible k-points): 7 s on 4 vCPUs (Intel Xeon).", "Together these used 6.8 vCPU-hours."]}}